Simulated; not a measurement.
{"material": "amorphous SiO₂/largely crystalline HfO₂ with an oxide layer of 50% Nb and 50% Ti", "family": "dipole layers between amorphous silica and largely crystalline hafnia", "design": {"dopant": "Nb", "codopant": "Ti", "share": 50}, "added_cations_1e14_per_cm2": {"Nb": 3.63, "Ti": 3.63}, "method": "Learned potentials made this structure. NEP89 quenched the two films, and PET-MAD relaxed them, and then, with every mass set to 25 u, melted the middle of the stack at 5000 K, held it at 3200 K for 4.5 ps, cooled it to 1400 K in 9 ps and then to 100 K, and relaxed it. r²SCAN at 500 eV (PAW, Γ point, dipole correction) then relaxed it for up to 12 steps, towards 0.12 eV/Å. Atoms tagged 0 stayed where the potentials put them, and those tagged 2 moved as one body. The undoped stacks' and crystalline oxides' values were calculated beforehand in the DFT code, with the same PAW files. A threshold shift is the vacuum step of a blank, which is the same stack with a layer of HfO₂, less this stack's.", "check_against_measurements": "This method missed its check: for six elements, differences between mean shifts were 0.32 V off, where 0.25 was allowed and predicting no change gives 0.44. That supports a large change's direction, and not its size. The other quantities are unchecked. No measured shift was compared for Nb. Measured with Ti alone, in other stacks: about +0.25 V for 1 nm of its oxide (Maeng et al., Applied Physics Letters 96, 082905, 2010).", "limits": "There is no silicon channel, gate metal or fixed charge, and the layer was put at the interface by hand. The potentials have no explicit long-range electrostatics. PET-MAD's energies favour large dipoles more than r²SCAN's do, so it probably exaggerates differences between layers. The slab's free faces can set its gap. The melt's height is fixed by an assumed volume for each oxide, which the added thickness mostly repeats.", "note": "This is one small glass. Its step scatters from glass to glass by 0.6 to 1.2 V, depending on the layer, so only the mean of many is a prediction. A state's shares are as the DFT code divides it among the atoms, and another division would give other shares.", "zero_of_the_shifts": "The blank only adds HfO₂ to HfO₂, which should shift nothing, yet its vacuum step lies 0.26 ± 0.05 V from that of the stack with no layer, for an unknown cause. So the zero of these shifts is unsure by about that much, and those from the blank were mostly more negative than the measured ones. This layer's mean shift is negative from the blank and positive from the stack with no layer, so the calculation doesn't show which way it moves a threshold.", "threshold_shift_of_all_cells_V": {"mean": -0.101, "standard_error": 0.06, "cells": 127, "mean_from_the_stack_with_no_layer": 0.162}, "r2SCAN": {"vacuum_step_hafnia_less_silica_eV": -2.012, "slab_gap_eV": 3.058, "highest_filled_state_shares": {"O": 0.94, "Si": 0.01, "Hf": 0.05, "Nb": 0.0, "Ti": 0.0}, "lowest_empty_state_shares": {"O": 0.29, "Si": 0.0, "Hf": 0.01, "Nb": 0.64, "Ti": 0.06}, "threshold_shift_V": 1.238, "largest_force_left_eV_per_angstrom": 0.41, "dopants": {"Nb": {"effective_coordination_number": 4.7, "oxygen_bond_angstrom": 1.929, "share_of_its_oxygens_on_Si": 0.06, "share_of_its_oxygens_on_Hf": 0.65}, "Ti": {"effective_coordination_number": 4.36, "oxygen_bond_angstrom": 1.856, "share_of_its_oxygens_on_Si": 0.44, "share_of_its_oxygens_on_Hf": 0.31}}, "Si_O_Si_bridges": 43, "oxygens_on_one_Si": 10, "O_O_bonds": 0}, "structure_from_the_learned_potentials": {"cell_angstrom": [10.5, 10.5, 29.0], "elements": "O O O O O O Si O O O O Si O Si O O O O O O Si Si O O O Si O O Si Si O O Si O O O Si Si O O O Si O Si O Si O O O O O Si Si Si O O Si Si O Si O Si O Si O O O Si O O O Si O O O Hf O O O Hf Hf Hf O O O Hf Hf O O O O O O O O O O O Hf O O Hf O Hf O Hf O O Hf Hf O O Hf O O Hf Hf Hf O O O O O Hf Hf Hf O O O O O O Hf O O O Hf Hf O O Hf Hf O O Nb O O O O Nb O O O O O O Nb O Ti O Ti O O O Ti O O Nb O Ti", "tags": "10001101011011010100010001101011110100110100101110011000110110110010001012112222121121221212222111111221211221212112211222212111121221121112221211111111111111111111111111", "positions_angstrom": [[7.608, 9.693, 13.27], [0.661, 9.747, 7.991], [6.392, 0.08, 5.726], [7.056, 6.276, 7.616], [9.655, 0.852, 11.338], [8.441, 5.956, 9.806], [3.548, 4.322, 8.238], [1.485, 0.795, 12.695], [1.014, 5.761, 5.368], [2.057, 7.92, 9.03], [3.118, 3.23, 15.915], [2.032, 4.522, 5.667], [3.666, 7.157, 11.411], [6.93, 9.321, 9.714], [0.21, 8.219, 5.873], [8.703, 2.042, 9.249], [8.786, 9.761, 6.716], [3.665, 5.394, 9.438], [6.623, 9.384, 8.14], [3.448, 2.837, 8.885], [7.683, 5.137, 8.547], [4.617, 8.457, 11.595], [4.848, 4.446, 7.269], [6.923, 8.059, 5.791], [3.56, 4.6, 5.015], [0.892, 6.686, 9.171], [7.363, 4.847, 12.374], [0.083, 6.417, 7.78], [1.84, 9.586, 9.07], [8.781, 2.547, 7.74], [7.151, 0.284, 10.387], [9.167, 5.115, 14.454], [0.997, 0.01, 14.069], [3.886, 9.912, 11.545], [0.452, 0.403, 5.613], [1.193, 2.507, 10.709], [10.4, 6.648, 6.17], [6.131, 1.59, 6.294], [1.016, 5.106, 9.667], [6.28, 9.045, 15.426], [1.228, 3.154, 5.218], [1.054, 4.145, 11.005], [7.602, 1.926, 6.853], [0.953, 1.858, 6.179], [8.839, 7.621, 12.208], [5.069, 4.354, 5.662], [0.046, 7.364, 10.356], [5.314, 8.405, 13.064], [7.771, 2.555, 11.668], [2.431, 1.623, 6.789], [10.278, 2.245, 7.233], [0.757, 1.007, 11.252], [8.295, 1.401, 10.676], [3.51, 1.493, 7.981], [5.62, 2.829, 5.342], [5.017, 1.381, 7.447], [6.14, 9.511, 13.91], [8.963, 7.294, 10.607], [8.871, 6.285, 5.683], [3.645, 5.56, 11.075], [1.249, 10.213, 10.424], [7.275, 6.494, 6.024], [8.324, 8.551, 9.84], [8.912, 8.719, 13.437], [2.263, 4.556, 7.279], [8.531, 4.134, 7.609], [5.754, 8.483, 10.434], [10.399, 9.663, 6.546], [6.222, 5.468, 5.27], [3.064, 0.186, 8.79], [10.162, 9.742, 13.564], [7.186, 9.444, 6.605], [5.692, 9.439, 18.065], [3.956, 10.28, 23.972], [2.436, 4.418, 18.708], [9.178, 7.9, 19.774], [9.193, 2.634, 21.971], [7.453, 7.84, 23.927], [7.459, 10.283, 23.975], [5.704, 3.881, 23.555], [5.891, 2.86, 19.823], [7.455, 1.223, 22.45], [7.991, 4.095, 17.099], [5.825, 1.496, 18.405], [3.954, 2.587, 23.922], [0.303, 10.472, 18.467], [3.959, 6.467, 22.449], [9.206, 0.103, 22.161], [9.026, 9.294, 18.292], [3.953, 5.03, 23.98], [3.859, 1.853, 20.023], [2.199, 2.627, 21.97], [0.459, 5.027, 23.985], [9.201, 7.881, 21.969], [5.708, 0.104, 22.158], [7.458, 1.45, 20.309], [1.682, 1.755, 18.057], [0.423, 9.151, 19.978], [0.836, 5.633, 18.357], [7.404, 6.634, 20.193], [4.08, 9.497, 20.108], [5.708, 9.132, 23.547], [5.702, 2.631, 21.967], [1.869, 8.382, 16.439], [7.454, 5.032, 23.984], [7.515, 0.151, 18.566], [4.924, 4.852, 11.703], [0.449, 2.585, 23.925], [9.203, 3.882, 23.559], [5.63, 8.142, 19.938], [5.707, 5.352, 22.165], [3.935, 6.926, 20.424], [7.456, 6.47, 22.455], [9.252, 1.404, 18.395], [5.654, 6.902, 18.383], [2.21, 9.129, 23.548], [0.46, 6.464, 22.452], [4.104, 0.302, 18.508], [2.374, 4.771, 11.728], [2.215, 7.876, 21.963], [7.448, 2.589, 23.928], [3.963, 7.838, 23.92], [9.207, 5.355, 22.172], [2.342, 8.204, 19.902], [3.956, 1.218, 22.447], [9.1, 6.364, 15.938], [0.38, 4.055, 16.759], [2.14, 7.166, 18.244], [0.479, 1.477, 20.347], [0.464, 7.835, 23.919], [5.322, 0.478, 13.81], [2.207, 5.349, 22.162], [9.207, 9.134, 23.552], [5.903, 2.998, 15.344], [0.455, 9.715, 16.702], [0.457, 10.276, 23.978], [9.227, 2.731, 19.904], [1.979, 2.91, 19.823], [5.585, 4.369, 18.568], [2.204, 0.101, 22.159], [0.455, 1.217, 22.452], [2.205, 3.881, 23.555], [7.384, 9.216, 20.089], [5.708, 7.88, 21.963], [1.432, 2.643, 16.377], [0.57, 6.763, 16.399], [2.052, 9.46, 14.666], [8.59, 2.591, 14.361], [5.155, 2.176, 11.35], [7.675, 2.631, 15.934], [0.484, 6.662, 20.234], [9.173, 6.322, 18.265], [7.105, 6.506, 16.596], [3.928, 0.695, 16.465], [0.834, 1.376, 15.104], [0.18, 4.012, 19.644], [4.392, 1.916, 15.17], [6.649, 4.226, 9.453], [6.331, 3.823, 11.212], [8.879, 7.91, 14.823], [8.797, 4.039, 13.043], [3.927, 7.889, 16.293], [2.385, 9.687, 18.295], [7.574, 0.925, 16.539], [4.218, 1.073, 12.27], [3.468, 2.15, 13.59], [10.247, 4.261, 11.938], [7.07, 5.521, 18.407], [7.66, 3.997, 19.792], [5.606, 7.95, 16.716]]}, "structure_after_r2SCAN": {"cell_angstrom": [10.5, 10.5, 29.0], "elements": "O O O O O O Si O O O O Si O Si O O O O O O Si Si O O O Si O O Si Si O O Si O O O Si Si O O O Si O Si O Si O O O O O Si Si Si O O Si Si O Si O Si O Si O O O Si O O O Si O O O Hf O O O Hf Hf Hf O O O Hf Hf O O O O O O O O O O O Hf O O Hf O Hf O Hf O O Hf Hf O O Hf O O Hf Hf Hf O O O O O Hf Hf Hf O O O O O O Hf O O O Hf Hf O O Hf Hf O O Nb O O O O Nb O O O O O O Nb O Ti O Ti O O O Ti O O Nb O Ti", "tags": "10001101011011010100010001101011110100110100101110011000110110110010001012112222121121221212222111111221211221212112211222212111121221121112221211111111111111111111111111", "positions_angstrom": [[7.583, 9.531, 13.307], [0.661, 9.747, 7.991], [6.392, 0.08, 5.726], [7.056, 6.276, 7.616], [9.66, 0.733, 11.313], [8.469, 5.883, 9.791], [3.548, 4.322, 8.238], [1.302, 0.656, 12.848], [1.014, 5.761, 5.368], [2.06, 7.896, 9.016], [2.831, 3.154, 15.441], [2.032, 4.522, 5.667], [3.666, 7.099, 11.387], [6.981, 9.213, 9.688], [0.21, 8.219, 5.873], [8.694, 1.944, 9.214], [8.786, 9.761, 6.716], [3.653, 5.389, 9.436], [6.623, 9.384, 8.14], [3.448, 2.837, 8.885], [7.683, 5.137, 8.547], [4.675, 8.346, 11.547], [4.848, 4.446, 7.269], [6.923, 8.059, 5.791], [3.56, 4.6, 5.015], [0.918, 6.635, 9.167], [7.402, 4.739, 12.282], [0.083, 6.417, 7.78], [1.845, 9.57, 9.071], [8.781, 2.547, 7.74], [7.174, 0.146, 10.441], [8.618, 4.48, 14.651], [0.92, -0.276, 14.144], [3.997, 9.82, 11.406], [0.452, 0.403, 5.613], [1.196, 2.428, 10.82], [10.4, 6.648, 6.17], [6.131, 1.59, 6.294], [1.01, 5.039, 9.689], [6.152, 8.898, 15.435], [1.228, 3.154, 5.218], [1.067, 4.077, 11.041], [7.602, 1.926, 6.853], [0.953, 1.858, 6.179], [8.759, 7.502, 12.116], [5.069, 4.354, 5.662], [0.08, 7.293, 10.37], [5.298, 8.291, 13.04], [7.815, 2.494, 11.562], [2.431, 1.623, 6.789], [10.278, 2.245, 7.233], [0.767, 0.911, 11.342], [8.322, 1.279, 10.629], [3.51, 1.493, 7.981], [5.62, 2.829, 5.342], [5.017, 1.381, 7.447], [6.104, 9.388, 13.919], [8.992, 7.231, 10.543], [8.871, 6.285, 5.683], [3.649, 5.504, 11.07], [1.315, 10.166, 10.47], [7.275, 6.494, 6.024], [8.401, 8.478, 9.719], [8.826, 8.491, 13.411], [2.263, 4.556, 7.279], [8.531, 4.134, 7.609], [5.862, 8.31, 10.431], [10.399, 9.663, 6.546], [6.222, 5.468, 5.27], [3.064, 0.186, 8.79], [10.115, 9.421, 13.616], [7.186, 9.444, 6.605], [5.323, 9.145, 17.87], [3.667, 10.015, 23.759], [2.027, 3.67, 18.045], [8.88, 7.634, 19.532], [8.904, 2.368, 21.758], [7.164, 7.574, 23.714], [7.169, 10.017, 23.762], [5.415, 3.616, 23.342], [5.603, 2.526, 19.634], [7.166, 0.957, 22.237], [7.713, 3.883, 17.078], [5.498, 1.132, 18.26], [3.665, 2.322, 23.709], [0.036, 10.012, 17.974], [3.67, 6.202, 22.236], [8.917, -0.162, 21.948], [8.655, 8.942, 17.984], [3.664, 4.765, 23.767], [3.587, 1.562, 19.881], [1.91, 2.362, 21.756], [0.17, 4.762, 23.771], [8.912, 7.616, 21.756], [5.419, -0.161, 21.944], [7.211, 1.167, 20.084], [1.607, 1.134, 18.019], [0.159, 8.858, 19.593], [0.501, 5.24, 18.115], [7.148, 6.347, 19.989], [3.68, 9.228, 19.873], [5.419, 8.867, 23.334], [5.412, 2.365, 21.754], [1.726, 7.813, 16.18], [7.165, 4.766, 23.771], [7.23, -0.118, 18.308], [4.941, 4.802, 11.678], [0.16, 2.32, 23.712], [8.914, 3.616, 23.346], [5.3, 7.932, 19.721], [5.418, 5.086, 21.952], [3.653, 6.622, 20.21], [7.166, 6.205, 22.242], [9.054, 1.003, 18.239], [5.36, 6.63, 18.226], [1.92, 8.864, 23.334], [0.17, 6.199, 22.239], [3.723, 0.021, 18.235], [2.389, 4.721, 11.741], [1.926, 7.611, 21.75], [7.159, 2.323, 23.714], [3.674, 7.572, 23.707], [8.918, 5.089, 21.959], [2.041, 7.801, 19.63], [3.666, 0.953, 22.234], [8.811, 6.011, 15.843], [-0.039, 3.468, 16.591], [1.937, 6.597, 18.05], [0.183, 1.216, 20.189], [0.175, 7.57, 23.706], [5.379, 0.38, 13.731], [1.918, 5.084, 21.949], [8.917, 8.868, 23.339], [5.816, 2.911, 15.068], [0.114, 8.942, 16.4], [0.168, 10.011, 23.765], [8.955, 2.42, 19.679], [1.676, 2.461, 19.641], [5.232, 4.083, 18.459], [1.915, -0.164, 21.945], [0.166, 0.952, 22.239], [1.916, 3.615, 23.342], [7.095, 8.948, 19.853], [5.419, 7.614, 21.75], [1.406, 2.415, 16.447], [0.363, 6.167, 16.17], [2.013, 9.136, 14.619], [8.51, 2.124, 14.026], [5.321, 2.134, 11.115], [7.65, 2.588, 15.604], [0.231, 6.382, 20.019], [8.968, 6.05, 18.075], [6.824, 6.212, 16.464], [3.717, 0.739, 16.238], [0.793, 0.955, 15.326], [-0.024, 3.705, 19.503], [4.229, 1.936, 14.917], [6.616, 4.22, 9.384], [6.322, 3.773, 11.114], [8.67, 7.506, 14.67], [8.724, 3.736, 12.892], [3.782, 7.363, 15.98], [2.201, 9.114, 17.839], [7.383, 0.976, 16.375], [4.517, 0.944, 12.08], [3.526, 1.986, 13.195], [10.272, 4.214, 12.014], [6.743, 5.188, 18.285], [7.368, 3.699, 19.648], [5.403, 7.608, 16.522]]}, "run_times": ["melt and quench of 2 cells with the learned potential PET-MAD, 64 runs (170 atoms): 3,146 to 6,176 s each on 4 vCPUs (AMD EPYC, Intel Xeon).", "r²SCAN relaxation, 128 runs (170 atoms): 121 to 944 s each on 16 vCPUs (AMD EPYC, Intel Xeon).", "HSE06 single point, 4 runs (170 atoms): 525 to 1,645 s each on 16 vCPUs (AMD EPYC, Intel Xeon)."]}